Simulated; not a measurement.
{"formula": "Ag3Bi3SnS8", "space_group": "R-3m", "property": "Bader charges", "method": {"name": "r²SCAN, with Bader's analysis of the density", "program": "our DFT code", "known_error": "In our tests on over 100 crystals, our DFT code's and VASP's mean charges of an element differed by 0.01 e in the median, and by about 0.3 e at most, in perchlorates, where our DFT code's match a calculation with all the electrons."}, "notes": ["A Bader charge is not an oxidation state: in a salt it's usually smaller, and in an alloy it also counts how the atoms share the space.", "Our own script averages the atoms' charges, and gives any maximum of the density on a bond between two like atoms of a non-metal or metalloid to those atoms.", "The values leave out spin–orbit coupling.", "The remaining notes are on the crystal's structure and ground state.", "r²SCAN puts Cu's and Ag's filled d levels too high, so such a compound's gap is typically 0.6 to 1.1 eV too narrow, and can close.", "With spin–orbit coupling a gap in r²SCAN is usually too narrow, so it needn't be nearer the real one than the gap without."], "values": {"mean_charges_e": {"Ag": 0.51, "Bi": 1.33, "Sn": 1.68, "S": -0.9}, "mean_basin_volumes_Å3": {"Ag": 18.8, "Bi": 22.2, "Sn": 14.8, "S": 26.1}}, "structure": {"cell": {"a": 7.962, "c": 19.09}, "sites": [["Ag", "9d", 0.5, 0, 0.5], ["Bi", "9e", 0.5, 0, 0], ["Sn", "3a", 0, 0, 0], ["S", "6c", 0, 0, 0.2481], ["S", "18h", 0.1522, 0.8478, 0.0801]], "relaxed_in": "r²SCAN", "starting_structure": "a calculated one from the Alexandria database"}, "ground_state": {"method": "r²SCAN", "program": "our DFT code", "energy_above_hull_meV_per_atom": 8, "magnetic_order": "none"}, "run_times": {"this_property": ["Our DFT code, r²SCAN single point with Bader charges (15 atoms, 5×5×5 k-mesh): 21 s on 4 vCPUs (AMD EPYC)."]}}